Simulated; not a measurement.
{"formula": "Ag4HgCl7", "space_group": "P-1", "property": "magnetic ground state among collinear orders", "method": {"name": "r²SCAN+rVV10", "program": "dft", "known_error": "On oxides and halides that come out as metals without a U in our tests, it told rightly whether a magnet has a net moment or is an antiferromagnet in 25 of 44, and gave moments to 32 of 38 that have no magnetic order. Its competing phases and elements may have used any of our builds. Put on one zero, their energies agreed within 0.13 meV per atom in nine of ten, but about one magnetic run in fifty ended in another state."}, "notes": ["The values leave out spin–orbit coupling.", "By the formula's charges, there are holes on its Ag, its Hg or its anions, which r²SCAN+rVV10 may spread too far. So the real crystal may have moments or a gap, as most other salts with such holes do in our calculations."], "structure": {"cell": {"a": 3.79, "b": 6.516, "c": 11.859, "alpha": 77.38, "beta": 88.82, "gamma": 73.8}, "sites": [["Ag", "2i", 0.1465, 0.205, 0.5827], ["Ag", "2i", 0.4018, 0.6198, 0.7342], ["Hg", "1a", 0, 0, 0], ["Cl", "1h", 0.5, 0.5, 0.5], ["Cl", "2i", 0.0304, 0.3374, 0.783], ["Cl", "2i", 0.2092, 0.0936, 0.3604], ["Cl", "2i", 0.5039, 0.7651, 0.9294]], "relaxed_in": "r²SCAN+rVV10", "starting_structure": "a calculated one from the Alexandria database"}, "values": {"magnetic_order": "none", "kind_of_order_is_decided_in_this_method": true, "net_moment_μB_per_formula_unit": 0.0}, "ground_state": {"method": "r²SCAN+rVV10", "program": "dft", "energy_above_hull_meV_per_atom": 9}, "notes_on_the_results": {"notes": ["No lower state came from starting with parallel or opposed spins. The first, coarse run had moments, which died in the relaxation.", "The ground state's Fermi level lies about 0.3 eV below a gap of about 1.9 eV, with 1 hole between them for every 12 atoms."]}}